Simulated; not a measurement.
{"formula": "Tl3PmEr2Se6", "space_group": "C2/m", "property": "band gap", "method": {"name": "HSE06, without phonons or spin–orbit coupling, but for the values that name the coupling", "program": "our DFT code", "known_error": "In our tests on six semiconductors with 4f electrons in the core, HSE06's gap was narrower than the measured one, mostly an edge of absorption, by 0.35 eV on average and by up to 0.6."}, "notes": ["HSE06's band edges were sought on its k-mesh, at points where the ground state's bands lie at or near their edges, and where its own levels pointed to a narrower gap. So a place that symmetry doesn't fix is usually taken from those bands, and is only rough.", "Real 4f levels can lie within the gap, and absorb light below it.", "Coordinates of k are in the reciprocal axes of the conventional cell.", "The remaining notes are on the crystal's structure and ground state.", "Pm and Er are calculated as trivalent, with their 4f electrons held in the core, so those moments and levels are left out. Their PAW files are pslibrary's, regenerated with an added f projector that was set by agreement with VASP.", "The ground state's values with spin–orbit coupling are our DFT code's without it, plus the changes that VASP finds in r²SCAN, since our DFT code can't add it with our PAW files that hold 4f electrons in the core."], "values": {"band_gap_eV": 1.71, "gap_type": "indirect", "valence_top_at": "zone-boundary point k = (0, 0, 0.5)", "conduction_bottom_at": "near k = (0.55, 0.36, −0.44)", "least_direct_gap_eV": 2.1, "least_direct_gap_at": "zone-boundary point k = (0, 0, 0.5)", "band_gap_with_spin_orbit_eV": 1.65, "least_direct_gap_with_spin_orbit_eV": 1.92}, "structure": {"cell": {"a": 7.179, "b": 12.428, "c": 8.053, "beta": 107.28}, "sites": [["Tl", "2a", 0, 0, 0], ["Tl", "4g", 0, 0.3359, 0], ["Pm", "2d", 0, 0.5, 0.5], ["Er", "4h", 0, 0.1669, 0.5], ["Se", "4i", 0.2253, 0, 0.7047], ["Se", "8j", 0.2404, 0.3286, 0.7073]], "relaxed_in": "r²SCAN+rVV10", "starting_structure": "a calculated one from the Alexandria database"}, "ground_state": {"method": "r²SCAN+rVV10", "program": "our DFT code", "energy_above_hull_meV_per_atom": 3, "band_gap_eV": 1.42, "band_gap_with_spin_orbit_eV": 1.35, "magnetic_order_without_4f_moments": "none"}, "notes_on_the_results": {"notes": ["The gap with spin–orbit coupling is HSE06's, less the 0.06 eV that the coupling takes from the gap in VASP's r²SCAN on this structure. That is only an estimate. The least direct gap with it is estimated in the same way. The coupling can't be added in our DFT code, since our PAW files with 4f electrons in the core are only scalar-relativistic."]}, "run_times": {"this_property": ["Our DFT code, HSE06 single point with band energies (12 atoms, 48 k-points, bands at 4 k-points): 4.8 min on 16 vCPUs (Intel Xeon)."]}}